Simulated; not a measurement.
{"formula": "Ca4BiAsI2", "space_group": "P2/m", "property": "orbital make-up of the electronic states", "method": {"name": "r²SCAN+rVV10, with Löwdin's projections of the states", "program": "our DFT code", "known_error": "In our tests on 61 crystals, our DFT code and VASP agreed within 0.05 eV on a centre and 1 point on a share nine times in ten, but another choice of orbitals often changes a share by 10 to 60% of itself, and typically moves a centre by 0.1 eV, or by 0.3 for an early metal's d and 0.7 for a metal's p."}, "notes": ["Our DFT code projects the states on free atoms' orbitals, made orthogonal by Löwdin's method, and our own script averages over energy, so counts and shares are approximate.", "A shell's centre is the mean energy of the middle 80% of its filled states, over all its element's atoms, and its marks are the means around their 10% and 90% points. Its count includes its share of the bonds, so a formally empty shell has one too.", "Energies are from the valence-band top, and states are counted down to −17 eV. A shell may have gaps between its marks, so its centre is a mean and needn't be a level. Weight in a distant band can pull a mark far out, and the centre too.", "The shares of the highest filled and the lowest empty state are means over any states that are degenerate with them. Those within 0.3 eV can differ, since a flatter band nearby can outweigh that state.", "The rest of the states lies in shells that aren't named, such as most elements' outer s, or in no orbital, as between the atoms. Most metals' empty p shells aren't projected on, so their neighbours' counts and shares take in part of that weight.", "The empty d shell of Ca is projected on for the shares, and not for the counts.", "The d shell of Ca is wide enough to take in part of the neighbours' states, so its weight in the filled states can be too high.", "These states are calculated without spin–orbit coupling, which would split Bi 6p and I 5p, and could mix or swap the make-up of the band edges.", "The remaining notes are on the crystal's structure and ground state.", "The ground state's two gaps alone don't show whether spin–orbit coupling has inverted the bands.", "Without spin–orbit coupling, the gap in r²SCAN+rVV10 of a compound of Pb, Bi or Po can be far wider than the real one, as it is in PbTe and Bi₂Te₃.", "With spin–orbit coupling a gap in r²SCAN+rVV10 is usually too narrow, unless the bands are inverted, so it needn't be nearer the real one than the gap without."], "structure": {"cell": {"a": 7.826, "b": 4.499, "c": 7.891, "beta": 109.33}, "sites": [["Ca", "2m", 0.2786, 0, 0.8002], ["Ca", "2n", 0.2498, 0.5, 0.2049], ["Bi", "1a", 0, 0, 0], ["As", "1e", 0.5, 0.5, 0], ["I", "1f", 0, 0.5, 0.5], ["I", "1g", 0.5, 0, 0.5]], "relaxed_in": "r²SCAN+rVV10", "starting_structure": "a calculated one from the Alexandria database"}, "values": {"filled_shells": {"Bi 6s": {"electrons_per_atom": 1.8, "centre_eV": -9.8, "lower_mark_eV": -10.0, "upper_mark_eV": -9.4}, "Bi 6p": {"electrons_per_atom": 5.0, "centre_eV": -1.07, "lower_mark_eV": -2.2, "upper_mark_eV": -0.4}, "As 4s": {"electrons_per_atom": 1.8, "centre_eV": -9.61, "lower_mark_eV": -9.8, "upper_mark_eV": -9.4}, "As 4p": {"electrons_per_atom": 5.0, "centre_eV": -1.48, "lower_mark_eV": -2.2, "upper_mark_eV": -0.8}, "I 5p": {"electrons_per_atom": 5.7, "centre_eV": -4.32, "lower_mark_eV": -5.0, "upper_mark_eV": -3.4}}, "shares_within_0.3_eV_of_the_valence_band_top_percent": {"Bi 6p": 64, "Ca 3d": 30, "As 4p": 3, "I 5p": 1, "the rest": 2}, "shares_within_0.3_eV_of_the_conduction_band_bottom_percent": {"Ca 3d": 87, "Bi 6p": 1, "I 5p": 1, "the rest": 11}, "shares_of_the_highest_filled_state_percent": {"Bi 6p": 65, "Ca 3d": 28, "I 5p": 3, "As 4p": 2, "the rest": 1}, "shares_of_the_lowest_empty_state_percent": {"Ca 3d": 89, "the rest": 10}}, "ground_state": {"method": "r²SCAN+rVV10", "program": "our DFT code", "energy_above_hull_meV_per_atom": 32, "magnetic_order": "none"}, "run_times": {"this_property": ["Our DFT code, r²SCAN+rVV10 single point with density of states, 2 runs (8 atoms, 96 k-points, 832-point k-mesh for the density of states): 29 to 35 s each on 16 vCPUs (Intel Xeon).", "Of these, the runs added for the analysis of the shells (methods run: r²SCAN+rVV10) used 7.7 vCPU-minutes.", "Of these, the runs added for the analysis of the band edges (methods run: r²SCAN+rVV10) used 9.3 vCPU-minutes.", "A calculation may also rest on runs that weren't added for it."]}}